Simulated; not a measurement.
{"material": "amorphous Ti₀.₉Lu₀.₁O₁.₉₅ on monolayer MoSe₂", "family": "amorphous insulators on monolayer channels", "design": {"channel": "MoSe2", "host": "Ti", "guest": "Lu", "share": 0.1, "nitrogen": 0}, "what": "one periodic stack of amorphous Ti₀.₉Lu₀.₁O₁.₉₅ and monolayer MoSe₂, with two interfaces", "formula": "Lu4Mo12Ti37H8O84Se24", "method": "A stack is periodic, with one perfect trigonal prismatic sheet of 12 formula units between the two faces of a film of the insulator. The film was melted and quenched alone by the learned potential PET-MAD, with every mass set to 25 u, and four hydrogens on each face, which extra anions balance (two H₂O in an oxide). Restraints kept it within 21 Å, the anions apart, and each hydrogen on an anion near its face. That potential, with D3's dispersion, laid the sheet on the film and set the stack's height. Then r²SCAN+rVV10 relaxed its atoms for up to about eight steps at Γ, and r²SCAN at one other k-point lined up the sheet and the film's middle by the potentials at their atoms. The insulator's edges are medians over 6 cells of the glass alone, which PET-MAD quenched and r²SCAN relaxed. They are from PBE0 with 1/ε∞ of exact exchange, in one snapshot of PET-MAD's zero-point and 300 K vibrations. The sheet is cut from the 2H crystal, as r²SCAN+rVV10 relaxes that. Its edges are the free sheet's in HSE06, each moved as spin–orbit coupling moves r²SCAN's. The code is our DFT code, but for the crystal, the spin–orbit shifts and the glass's ε∞, which are VASP's.", "check_against_measurements": {"summary": "This method failed its check, against 20 barriers for holes by photoemission on MoS₂ and WS₂ of one or more layers. A change of insulator was 1.31 eV off (root mean square), where 0.5 was allowed and predicting no change gives 1.28. The values were 1.0 eV off, and the worst, one each of TiO₂ and ZnO, 2.5 eV. Three changes of channel on silica were 0.95 eV off, against 0.57. Six conduction edges by internal photoemission were from 0.4 eV too low to 1.4 eV too high. These figures are from before hydrogen was tethered to the anions in the melt. The channel's gap, which the barrier for electrons subtracts, is unchecked, as are the density, the permittivity and the bonds.", "properties": {}}, "caveats": ["The barriers rest on the dipoles of the film's faces, which the potential and the assumed amount of hydrogen set, and the standard errors leave that out. The potential feels no long-range field, and nothing keeps a film unpolarised. So a stack's barriers are for the film's middle, between faces whose own can differ by 2 eV. An insulator that is grown on a sheet may meet it quite differently, and its screening of the sheet's gap isn't included.", "A stack has a gap if r²SCAN gives it over 0.3 eV at its one k-point. The others are averaged in, and the mean is unsound if they are the majority.", "By our own rule, a cell is partly crystallised if its cations' strongest Bragg peak is over half a perfect crystal's. Glassy ones have 0.15 to 0.4 of it, and some lie between.", "The hybrid's gaps of these glasses can miss those of real films by about 2 eV either way. Silica's is 9.9 eV against a measured 8.9 (Afanas'ev and Stesmans, 2000).", "The quick quench leaves defects in some films, such as molecules of water, or silicon with under four anions."], "this_stack": {"electron_barrier_ev": 0.256, "hole_barrier_ev": 2.676, "r2scan_gap_at_one_k_point_ev": 1.501}, "mean_of_all_stacks": {"electron_barrier_ev": 0.2, "hole_barrier_ev": 2.732, "percent_with_a_gap": 100.0}, "partly_crystallised": false, "strongest_bragg_peak_of_the_cations": 0.259, "closest_pair_across_without_hydrogen": {"atoms": "Se–O", "angstrom": 3.05}, "hydrogens_on_no_anion": 0, "oxygens_with_two_or_more_hydrogens": 0, "quench_ps": 14.1, "structure_from_learned_potential": {"lattice_angstrom": [[11.46, 0.0, 0.0], [-5.73, 9.924, 0.0], [0.0, 0.0, 23.603]], "sites_fractional": [["Mo", 0.1866, 0.6966, 0.0591], ["Se", 0.8539, 0.3639, 0.9911], ["Se", 0.8513, 0.3651, 0.129], ["Mo", 0.3522, 0.0297, 0.06], ["Se", 0.02, 0.6973, 0.9888], ["Se", 0.0216, 0.6987, 0.128], ["Mo", 0.1847, 0.1957, 0.0609], ["Se", 0.8511, 0.863, 0.9907], ["Se", 0.8535, 0.8617, 0.1312], ["Mo", 0.352, 0.5288, 0.0607], ["Se", 0.0163, 0.195, 0.9919], ["Se", 0.0188, 0.1963, 0.1318], ["Mo", 0.5187, 0.8625, 0.0609], ["Se", 0.1855, 0.5278, 0.99], ["Se", 0.1857, 0.5307, 0.1307], ["Mo", 0.5184, 0.3623, 0.0603], ["Se", 0.1862, 0.0308, 0.9897], ["Se", 0.1854, 0.0292, 0.1303], ["Mo", 0.6861, 0.6957, 0.0611], ["Se", 0.3511, 0.3619, 0.9905], ["Se", 0.3523, 0.3624, 0.1307], ["Mo", 0.8518, 0.0286, 0.0618], ["Se", 0.5195, 0.6958, 0.9913], ["Se", 0.5187, 0.6955, 0.1311], ["Mo", 0.6849, 0.1961, 0.0603], ["Se", 0.3542, 0.8638, 0.9898], ["Se", 0.3511, 0.8626, 0.1302], ["Mo", 0.8533, 0.5317, 0.0594], ["Se", 0.5194, 0.1961, 0.99], ["Se", 0.5182, 0.1959, 0.1304], ["Mo", 0.0196, 0.864, 0.0594], ["Se", 0.6847, 0.5293, 0.99], ["Se", 0.6861, 0.5286, 0.1305], ["Mo", 0.0192, 0.363, 0.0611], ["Se", 0.6859, 0.0286, 0.9912], ["Se", 0.6847, 0.0299, 0.1314], ["Ti", 0.0899, 0.653, 0.6451], ["Ti", 0.6414, 0.6471, 0.3428], ["O", 0.3342, 0.0748, 0.7277], ["Lu", 0.7742, 0.3229, 0.8065], ["O", 0.34, 0.3917, 0.3651], ["O", 0.3241, 0.1265, 0.5983], ["O", 0.5324, 0.8613, 0.4241], ["Ti", 0.0406, 0.6886, 0.787], ["O", 0.2158, 0.4526, 0.8205], ["Ti", 0.0796, 0.2562, 0.4983], ["O", 0.8997, 0.107, 0.4828], ["Ti", 0.5798, 0.6518, 0.4941], ["O", 0.6546, 0.5453, 0.5155], ["Lu", 0.9128, 0.114, 0.3843], ["O", 0.1297, 0.2026, 0.875], ["Ti", 0.5163, 0.915, 0.59], ["O", 0.7061, 0.8254, 0.5012], ["O", 0.0486, 0.8506, 0.7757], ["O", 0.4761, 0.7813, 0.6411], ["O", 0.5901, 0.1729, 0.7618], ["O", 0.9228, 0.917, 0.3932], ["O", 0.0484, 0.5741, 0.3138], ["O", 0.4187, 0.2811, 0.4937], ["Ti", 0.69, 0.4907, 0.4439], ["Ti", 0.9434, 0.3752, 0.3217], ["O", 0.6642, 0.6589, 0.8531], ["O", 0.5656, 0.4917, 0.3069], ["O", 0.7122, 0.6233, 0.7329], ["O", 0.221, 0.4385, 0.4725], ["O", 0.5348, 0.2168, 0.3171], ["O", 0.3847, 0.8725, 0.3183], ["Ti", 0.3528, 0.6149, 0.6823], ["O", 0.9728, 0.2073, 0.6606], ["O", 0.9703, 0.3443, 0.5137], ["O", 0.8643, 0.5091, 0.5446], ["Ti", 0.7943, 0.982, 0.5375], ["O", 0.1402, 0.9306, 0.442], ["O", 0.7835, 0.4015, 0.4463], ["Ti", 0.8933, 0.6123, 0.3149], ["Ti", 0.9619, 0.793, 0.4336], ["O", 0.3199, 0.2437, 0.2705], ["O", 0.3463, 0.6916, 0.7477], ["O", 0.3413, 0.2803, 0.798], ["O", 0.6217, 0.2738, 0.569], ["Ti", 0.3055, 0.0045, 0.6583], ["Ti", 0.2873, 0.1244, 0.4603], ["O", 0.8085, 0.2219, 0.3606], ["Ti", 0.2896, 0.6335, 0.8192], ["O", 0.5697, 0.3635, 0.3992], ["Ti", 0.2085, 0.4102, 0.3884], ["O", 0.0522, 0.6214, 0.7207], ["O", 0.1479, 0.8897, 0.549], ["O", 0.1216, 0.9893, 0.6578], ["O", 0.978, 0.4524, 0.631], ["O", 0.435, 0.7116, 0.8648], ["O", 0.5055, 0.6034, 0.6897], ["Ti", 0.6621, 0.264, 0.3728], ["O", 0.636, 0.0222, 0.524], ["O", 0.8004, 0.6307, 0.3942], ["O", 0.8996, 0.3261, 0.248], ["O", 0.0719, 0.3249, 0.3322], ["O", 0.4897, 0.0278, 0.6416], ["O", 0.613, 0.3858, 0.8074], ["O", 0.1395, 0.9852, 0.2908], ["O", 0.0455, 0.7707, 0.353], ["O", 0.2266, 0.59, 0.621], ["Ti", 0.0954, 0.3813, 0.6404], ["Ti", 0.9002, 0.1264, 0.7264], ["O", 0.5149, 0.3478, 0.7], ["O", 0.8952, 0.7552, 0.5053], ["O", 0.5559, 0.7377, 0.3251], ["Ti", 0.112, 0.015, 0.5754], ["O", 0.2364, 0.8252, 0.656], ["Ti", 0.5945, 0.5158, 0.6604], ["Ti", 0.4678, 0.2811, 0.5659], ["Ti", 0.6246, 0.1036, 0.6986], ["O", 0.385, 0.8537, 0.5337], ["Ti", 0.8309, 0.651, 0.5712], ["O", 0.0345, 0.6721, 0.4507], ["Lu", 0.6805, 0.8158, 0.6729], ["O", 0.2757, 0.6039, 0.3719], ["O", 0.0323, 0.4659, 0.4105], ["O", 0.2207, 0.4318, 0.6962], ["O", 0.9785, 0.707, 0.6175], ["Ti", 0.7122, 0.5681, 0.8011], ["Ti", 0.5122, 0.9804, 0.4682], ["O", 0.8727, 0.5585, 0.8136], ["O", 0.8962, 0.6088, 0.2378], ["O", 0.32, 0.1506, 0.3854], ["O", 0.1666, 0.3604, 0.5728], ["Ti", 0.4665, 0.2493, 0.7598], ["Ti", 0.0487, 0.9764, 0.7283], ["Ti", 0.9571, 0.4782, 0.4842], ["O", 0.8112, 0.7353, 0.2999], ["O", 0.1057, 0.2282, 0.4228], ["O", 0.5807, 0.1202, 0.4193], ["Ti", 0.9542, 0.9098, 0.3158], ["O", 0.7047, 0.0072, 0.7199], ["O", 0.9165, 0.0331, 0.3017], ["Ti", 0.7844, 0.3769, 0.6067], ["O", 0.0718, 0.1409, 0.7575], ["Ti", 0.191, 0.2841, 0.8076], ["O", 0.4811, 0.4266, 0.6025], ["O", 0.157, 0.6273, 0.5182], ["O", 0.9388, 0.9787, 0.5745], ["O", 0.7144, 0.6879, 0.6152], ["O", 0.7473, 0.2463, 0.6644], ["O", 0.8014, 0.4321, 0.331], ["O", 0.1587, 0.1396, 0.516], ["O", 0.3648, 0.0227, 0.4808], ["Ti", 0.2511, 0.5426, 0.5382], ["Ti", 0.1269, 0.6399, 0.3848], ["Lu", 0.2631, 0.9497, 0.3533], ["O", 0.5736, 0.6056, 0.4211], ["O", 0.8959, 0.245, 0.7723], ["O", 0.276, 0.8083, 0.4172], ["Ti", 0.4416, 0.3124, 0.3318], ["O", 0.1653, 0.6876, 0.8336], ["Ti", 0.2139, 0.8225, 0.493], ["O", 0.7355, 0.2385, 0.8826], ["O", 0.4314, 0.6286, 0.5322], ["O", 0.7447, 0.491, 0.6383], ["O", 0.8809, 0.9331, 0.7132], ["Ti", 0.433, 0.7768, 0.36], ["O", 0.7014, 0.9545, 0.6072], ["H", 0.1916, 0.0793, 0.277], ["H", 0.2674, 0.288, 0.2669], ["H", 0.808, 0.2991, 0.238], ["H", 0.9398, 0.5594, 0.2255], ["H", 0.6574, 0.6327, 0.8924], ["H", 0.7557, 0.173, 0.8976], ["H", 0.1496, 0.139, 0.893], ["H", 0.5151, 0.7037, 0.8598]]}, "structure_after_r2scan": {"lattice_angstrom": [[11.46, 0.0, 0.0], [-5.73, 9.924, 0.0], [0.0, 0.0, 23.603]], "sites_fractional": [["Mo", 0.2404, 0.7712, 0.0611], ["Se", 0.9079, 0.4388, 0.9914], ["Se", 0.9072, 0.4386, 0.1312], ["Mo", 0.408, 0.1043, 0.0613], ["Se", 0.0738, 0.7709, 0.9905], ["Se", 0.0743, 0.7716, 0.1315], ["Mo", 0.2399, 0.2711, 0.0612], ["Se", 0.9067, 0.9379, 0.9911], ["Se", 0.9074, 0.9363, 0.1323], ["Mo", 0.4071, 0.6039, 0.0613], ["Se", 0.0725, 0.2716, 0.9915], ["Se", 0.0749, 0.2713, 0.1325], ["Mo", 0.572, 0.9356, 0.0619], ["Se", 0.2398, 0.6035, 0.991], ["Se", 0.2411, 0.6051, 0.132], ["Mo", 0.5723, 0.4362, 0.061], ["Se", 0.2406, 0.1041, 0.9911], ["Se", 0.2403, 0.1039, 0.1314], ["Mo", 0.7397, 0.7713, 0.0615], ["Se", 0.4061, 0.4372, 0.9904], ["Se", 0.4067, 0.437, 0.1317], ["Mo", 0.9083, 0.1041, 0.0622], ["Se", 0.5734, 0.7707, 0.991], ["Se", 0.573, 0.7697, 0.1323], ["Mo", 0.7402, 0.2719, 0.0615], ["Se", 0.4074, 0.9372, 0.9908], ["Se", 0.4061, 0.9372, 0.1321], ["Mo", 0.9074, 0.6053, 0.0612], ["Se", 0.5743, 0.2706, 0.9905], ["Se", 0.5734, 0.2712, 0.1321], ["Mo", 0.0733, 0.937, 0.0611], ["Se", 0.7396, 0.6042, 0.991], ["Se", 0.7386, 0.6036, 0.1311], ["Mo", 0.0739, 0.4378, 0.0619], ["Se", 0.7401, 0.1028, 0.9928], ["Se", 0.7394, 0.1035, 0.1316], ["Ti", 0.0694, 0.6315, 0.6445], ["Ti", 0.6238, 0.6265, 0.3436], ["O", 0.383, 0.0575, 0.72], ["Lu", 0.7821, 0.331, 0.8022], ["O", 0.3257, 0.372, 0.3675], ["O", 0.317, 0.1007, 0.5945], ["O", 0.5145, 0.8482, 0.4226], ["Ti", 0.037, 0.6819, 0.7857], ["O", 0.2105, 0.4243, 0.8191], ["Ti", 0.0662, 0.2349, 0.5009], ["O", 0.8884, 0.0862, 0.4861], ["Ti", 0.5624, 0.6265, 0.4964], ["O", 0.6313, 0.5147, 0.5169], ["Lu", 0.9011, 0.0997, 0.3867], ["O", 0.1064, 0.1645, 0.8717], ["Ti", 0.5015, 0.8812, 0.5883], ["O", 0.6902, 0.8008, 0.4993], ["O", 0.0484, 0.8463, 0.7729], ["O", 0.4531, 0.7525, 0.6441], ["O", 0.5935, 0.1673, 0.7729], ["O", 0.9079, 0.8988, 0.3919], ["O", 0.028, 0.5447, 0.313], ["O", 0.3968, 0.2581, 0.4915], ["Ti", 0.6775, 0.4732, 0.4447], ["Ti", 0.9237, 0.3479, 0.3177], ["O", 0.6578, 0.6577, 0.8513], ["O", 0.5489, 0.4704, 0.3079], ["O", 0.6938, 0.621, 0.7306], ["O", 0.2098, 0.4196, 0.4741], ["O", 0.5138, 0.1901, 0.3212], ["O", 0.366, 0.8533, 0.3176], ["Ti", 0.3269, 0.5879, 0.6832], ["O", 0.9415, 0.1785, 0.6535], ["O", 0.9595, 0.3272, 0.5165], ["O", 0.8502, 0.4909, 0.5462], ["Ti", 0.7775, 0.9531, 0.5386], ["O", 0.1215, 0.9093, 0.441], ["O", 0.774, 0.3877, 0.4461], ["Ti", 0.8771, 0.5911, 0.3136], ["Ti", 0.943, 0.7686, 0.4322], ["O", 0.3062, 0.2241, 0.2713], ["O", 0.3259, 0.6641, 0.7496], ["O", 0.3169, 0.2319, 0.7948], ["O", 0.6083, 0.2527, 0.5643], ["Ti", 0.305, 0.9823, 0.6535], ["Ti", 0.2641, 0.0999, 0.4594], ["O", 0.7917, 0.2016, 0.36], ["Ti", 0.2732, 0.6045, 0.8211], ["O", 0.5567, 0.3465, 0.4002], ["Ti", 0.1933, 0.3905, 0.3907], ["O", 0.04, 0.6037, 0.7205], ["O", 0.1291, 0.8642, 0.548], ["O", 0.123, 0.9832, 0.6607], ["O", 0.9527, 0.4288, 0.6331], ["O", 0.4223, 0.6885, 0.8636], ["O", 0.4735, 0.5663, 0.6899], ["Ti", 0.6483, 0.2467, 0.3734], ["O", 0.6228, 0.9945, 0.5249], ["O", 0.7839, 0.6108, 0.3925], ["O", 0.8927, 0.2869, 0.2458], ["O", 0.052, 0.3008, 0.3375], ["O", 0.4798, 0.0, 0.6343], ["O", 0.6051, 0.3843, 0.8063], ["O", 0.1152, 0.9691, 0.2924], ["O", 0.0298, 0.7433, 0.3531], ["O", 0.2019, 0.5654, 0.621], ["Ti", 0.0696, 0.3561, 0.6394], ["Ti", 0.8725, 0.1069, 0.7217], ["O", 0.5058, 0.3296, 0.7017], ["O", 0.8699, 0.7222, 0.5024], ["O", 0.5367, 0.716, 0.3268], ["Ti", 0.0946, 0.9882, 0.5774], ["O", 0.2196, 0.8014, 0.6533], ["Ti", 0.5668, 0.4874, 0.6575], ["Ti", 0.4526, 0.258, 0.5621], ["Ti", 0.5864, 0.0825, 0.7038], ["O", 0.3686, 0.8331, 0.532], ["Ti", 0.8114, 0.6287, 0.5725], ["O", 0.0187, 0.6523, 0.4509], ["Lu", 0.6538, 0.7826, 0.6771], ["O", 0.2582, 0.583, 0.3709], ["O", 0.0202, 0.4467, 0.4137], ["O", 0.1901, 0.4041, 0.6959], ["O", 0.9574, 0.6905, 0.6199], ["Ti", 0.7022, 0.5669, 0.7985], ["Ti", 0.4999, 0.966, 0.4691], ["O", 0.8646, 0.5618, 0.8091], ["O", 0.8915, 0.6064, 0.2375], ["O", 0.3004, 0.1288, 0.3851], ["O", 0.1539, 0.3407, 0.5741], ["Ti", 0.4688, 0.2367, 0.7634], ["Ti", 0.0261, 0.9597, 0.7258], ["Ti", 0.9451, 0.4605, 0.4859], ["O", 0.7918, 0.7168, 0.3007], ["O", 0.0954, 0.207, 0.4259], ["O", 0.5779, 0.115, 0.4264], ["Ti", 0.9288, 0.8947, 0.3141], ["O", 0.6758, 0.9894, 0.7181], ["O", 0.8857, 0.0158, 0.3026], ["Ti", 0.7618, 0.3529, 0.6074], ["O", 0.0481, 0.1229, 0.7536], ["Ti", 0.1741, 0.2514, 0.8064], ["O", 0.4516, 0.3945, 0.6019], ["O", 0.1418, 0.6071, 0.5182], ["O", 0.9192, 0.9382, 0.5745], ["O", 0.6847, 0.6599, 0.6137], ["O", 0.7085, 0.2256, 0.6676], ["O", 0.7836, 0.4101, 0.3288], ["O", 0.1396, 0.1158, 0.5199], ["O", 0.347, 0.001, 0.4785], ["Ti", 0.2353, 0.5223, 0.5394], ["Ti", 0.1076, 0.6167, 0.3842], ["Lu", 0.2412, 0.9276, 0.3523], ["O", 0.5592, 0.586, 0.4231], ["O", 0.8849, 0.2367, 0.7642], ["O", 0.256, 0.7848, 0.4156], ["Ti", 0.4248, 0.2925, 0.3332], ["O", 0.1491, 0.6619, 0.8329], ["Ti", 0.1994, 0.8012, 0.4918], ["O", 0.7871, 0.2833, 0.8818], ["O", 0.4173, 0.6142, 0.5353], ["O", 0.7228, 0.4705, 0.6368], ["O", 0.8577, 0.9128, 0.7103], ["Ti", 0.4134, 0.7576, 0.3598], ["O", 0.6827, 0.9151, 0.6069], ["H", 0.1702, 0.0631, 0.2785], ["H", 0.2684, 0.2783, 0.2586], ["H", 0.8356, 0.1936, 0.2352], ["H", 0.9273, 0.5556, 0.219], ["H", 0.672, 0.6478, 0.8912], ["H", 0.777, 0.2053, 0.9012], ["H", 0.1452, 0.1251, 0.8963], ["H", 0.5047, 0.6834, 0.8609]]}, "definitions": "The barrier for holes is the channel's valence edge less the insulator's, and that for electrons is the insulator's conduction edge less the channel's. By our own rule, the glass's valence edge passes over one filled level for every 20 anions, which in oxides usually puts it 0.2 to 0.7 eV under the highest, and with nitrogen can put it further. Its conduction edge passes over up to as many empty levels that are spread over fewer than ten atoms.", "run_times": ["r²SCAN and HSE06 on the channel in our DFT code, 2 runs (3 to 12 atoms): 10 to 58 s each on 16 vCPUs (AMD EPYC).", "melt, quench and vibrations of the glass with PET-MAD, 6 runs (106 atoms): 2,123 to 3,692 s each on 4 vCPUs (AMD EPYC).", "r²SCAN relaxation of the glass in our DFT code, 6 runs (106 atoms): 221 to 497 s each on 16 vCPUs (AMD EPYC).", "levels of the glass in our DFT code, once with HSE06 and twice with dielectric-dependent PBE0, 6 runs (106 atoms): 310 to 651 s each on 16 vCPUs (AMD EPYC, Intel Xeon).", "melt and quench of the film with PET-MAD, 16 runs (133 atoms): 1,618 to 2,297 s each on 4 vCPUs (AMD EPYC).", "relaxation of the sheet on the film with PET-MAD and D3, 16 runs (169 atoms): 446 to 857 s each on 4 vCPUs (AMD EPYC).", "r²SCAN+rVV10 relaxation of the stack in our DFT code, 15 runs (169 atoms): 89 to 250 s each on 16 vCPUs (AMD EPYC).", "r²SCAN+rVV10 relaxation of the stack in our DFT code, with no result as it stopped with an error, 2 runs: 233 to 266 s each on 16 vCPUs (AMD EPYC, Intel Xeon)."]}